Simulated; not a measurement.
{"formula": "RbBe2P3O10", "space_group": "C2/c", "property": "point defect", "of": {"defect": "interstitial Rb"}, "method": {"name": "r²SCAN supercell at one k-point, searched from several starting structures in PBEsol, relaxed in VASP, given its energies by single points in our DFT code, corrected for its size, and set against HSE06's band edges", "program": "VASP 6.6.1 for the supercells' structures, with our DFT code for their energies, our DFT code for the band edges and the permittivity, and pydefect 0.10.1 for the correction", "known_error": "This sort of defect wasn't checked systematically, but donors' levels deeper than 0.1 eV were 0.4 eV from measured ones on average, and anion vacancies' 0.6 eV; formation energies were 0.5 eV off for Schottky and Frenkel pairs, nearly all in halides, and a like calculation of neutral oxygen vacancies was 0.8 eV off. All those tests but the oxygen vacancies' had VASP's energies for the supercells, and not our DFT code's. The cells weren't relaxed again in our DFT code, which would usually change the energies only slightly."}, "notes": ["Charges from +1 to −1 were calculated, in a supercell of 128 atoms whose images lie 12.2 Å apart. There, at one mean-value k-point, away from Γ, VASP relaxed six defect structures with PBEsol, and then, with r²SCAN, the best at each charge that the defect held. A relaxation stops, often at its first step in the second functional, once it is predicted to gain under 4 meV more in the first or 8 meV in the second, and that gain is counted. One that runs out of steps may have up to 50 meV left. The size correction (after Kumagai and Oba) uses a static permittivity of 4.7 to 6.1 by axis.", "Only its likeliest places were calculated, so a lower one may have been missed. Only the nearest neighbours are listed, so longer bonds may be left out. HSE06 often makes so wide a gap too narrow, by a few tenths of an eV or, in the widest, by over 2 eV, so levels may lie further from one edge or both than is given, and one just inside the true gap may be missed. The edges' error also passes into the formation energies of charged states, and of those with a shallow or localised carrier.", "The remaining notes are on the crystal's structure and ground state.", "The gap in r²SCAN is typically 20 to 30% too narrow, by our tests."], "caution": "Some of these results are doubtful; see the notes after them.", "values": {"host_band_gap_eV": 7.6, "stable_charges": [1, 0], "further_charges_may_be_stable": true, "transition_levels": [{"charges": "+1/0", "above_valence_band_eV": null, "below_conduction_band_eV": null}], "formation_energy_with_fermi_level_at_valence_band_top_eV": {"+1": -1.59, "0": null}, "formation_energy_with_fermi_level_in_mid_gap_eV": 2.21, "growth_for_these_energies": {"favours_the_defect": "most", "chemical_potentials_from_elements_at_0_K_eV": {"Rb": -2.38}, "in_equilibrium_with": ["elemental P", "solid RbBePO₄ from the Materials Project", "solid RbPO₃ from the Materials Project"]}, "opposite_growth": {"chemical_potentials_from_elements_at_0_K_eV": {"Rb": -4.44}, "in_equilibrium_with": ["O₂ gas at 1000 K and 1 bar", "solid BeP₂O₆ from the Materials Project", "solid Be₃(PO₄)₂ (structure by analogy)"], "adds_to_formation_energy_eV": 2.05}, "unpaired_electrons": {"+1": 0, "0": 1}}, "structure": {"cell": {"a": 12.213, "b": 8.715, "c": 8.956, "beta": 117.4}, "sites": [["Rb", "4e", 0, 0.2001, 0.25], ["Be", "8f", 0.2438, 0.0438, 0.0623], ["P", "4e", 0, 0.6188, 0.25], ["P", "8f", 0.1828, 0.1849, 0.7467], ["O", "8f", 0.0486, 0.2709, 0.6523], ["O", "8f", 0.106, 0.4727, 0.8763], ["O", "8f", 0.1707, 0.0675, 0.8625], ["O", "8f", 0.1955, 0.115, 0.6018], ["O", "8f", 0.2246, 0.1893, 0.1629]], "relaxed_in": "r²SCAN", "starting_structure": "a measured one from the Crystallography Open Database"}, "ground_state": {"method": "r²SCAN", "program": "our DFT code", "energy_above_hull_meV_per_atom": 0, "magnetic_order": "none"}, "notes_on_the_results": {"notes": ["Aligned by the mean electrostatic potential, HSE06's valence-band top lies 0.87 eV below r²SCAN's, and its conduction-band bottom 0.31 eV above r²SCAN's, whose gap is 6.42 eV with the supercell's settings. Unless it is said below, a deep level stays put while those edges move, so its depth changes by that edge's shift.", "The formation energies and levels are from single points in our DFT code with r²SCAN, at the same k-point, on the structures that VASP relaxed: the perfect cell's and the defect's at a charge of +1, and also as the trapped electron distorts it. The elements' energies are our DFT code's too, as the chemical potentials are. The structures, the spins, the orbitals that decide which states count and the relaxation that follows a capture are VASP's. So are r²SCAN's own gap and band edges above.", "It isn't known whether the defect can turn negative.", "At a charge of +1, it has 8 O at 2.58 to 3.05 Å and 2 P at 2.97 to 3.00 Å. At a charge of 0 the defect has the localised electron. 34% of its orbital is on one P, with 43% in all on two O nearby. The P's 4 bonds to O, of 1.50 to 1.60 Å, lengthen by between 0.04 and 0.21 Å. The P moves 0.29 Å relative to those neighbours.", "From its element at 0 K, whatever else that would form, it costs 2.38 eV less.", "The following capture's numbers are only for information, and aren't settled, since the energy of one of its two charges isn't. At a charge of 0 the defect can capture a hole from the valence-band top, which frees 4.93 eV. The atoms then move, by 6.4 amu^½ Å in mass-weighted distance, and give 3.34 eV to phonons, so the emission peaks at 1.59 eV. Of that relaxation, 0.37 eV is the correction for the cell's size, mostly for the ions' polarisation beyond it. The motion and its forces are only those within the cell. By the forces that set off that motion, the phonons' mean energy is 66 meV, and so the Huang–Rhys factor is 51. That makes the band 1.10 eV wide at half its height in the cold, and 1.19 eV at 300 K. The two states' parabolas cross 0.19 eV up, which is the classical barrier to capture without light. Any error in HSE06's gap passes into these energies.", "At a charge of 0 the electron is loosely trapped. In our tests such ones came out up to 1.1 eV deeper than in HSE06, so that charge's energy and levels aren't settled.", "These numbers aren't settled, and are only for information. With the Fermi level at the valence-band top, the formation energy came out at 3.34 eV at a charge of 0. A localised carrier's energy is from an orbital of the distorted cell without it, and moves with its band edge from r²SCAN to HSE06. Counted from the valence-band top, the runs put the level (+1/0) at 4.93 eV.", "O₂ is taken as no richer than at 1000 K and 1 bar, and all else is at 0 K. With the Fermi level less than 1.59 eV above the valence-band top its energy is below zero, so it would form until it had pushed the Fermi level back."]}, "run_times": {"this_property": ["Our DFT code, r²SCAN single point (32 atoms, 3×3×3 k-mesh): 12 s on 4 vCPUs (AMD EPYC).", "Our DFT code, HSE06 single point with band energies (32 atoms, 16 k-points, bands at 1 k-point): 68 s on 16 vCPUs (AMD EPYC).", "Our DFT code, r²SCAN single point with band energies (32 atoms, 48 k-points, bands at 4 k-points): 10 s on 16 vCPUs (AMD EPYC).", "Our DFT code, r²SCAN DFPT Γ-point phonons, permittivity and Born charges with their ground state (32 atoms, 3×3×3 k-mesh, further k-points of its own for the field's response): 52 s on 16 vCPUs (AMD EPYC).", "pydefect, finite-size charge corrections, 13 runs: 2 to 9 s each on 4 vCPUs, summing to 44 s.", "Our DFT code, r²SCAN single point, 3 runs (1 k-point): from 45 s (128 atoms) to 2.0 min (129 atoms, charged cell) on 4 vCPUs (Intel Xeon), summing to 4.5 min.", "Our DFT code, r²SCAN single point with band energies (32 atoms, 48 k-points, bands at 14 k-points): 61 s on 4 vCPUs (Intel Xeon).", "Its runs, timed or not, include those on the perfect crystal, and any on an element, but not those behind its hull of competing phases."]}}